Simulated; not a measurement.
{"formula": "Ag3IF2", "space_group": "C2/m", "property": "Bader charges", "method": {"name": "r²SCAN, with Bader's analysis of the density", "program": "our DFT code", "known_error": "In our tests on over 100 crystals, our DFT code's and VASP's mean charges of an element differed by 0.01 e in the median, and by about 0.3 e at most, in perchlorates, where our DFT code's match a calculation with all the electrons."}, "notes": ["Sites are numbered by element in the order of the structure's list, and are given only where an element's atoms differ by 0.05 e or more.", "A Bader charge is not an oxidation state: in a salt it's usually smaller, and in an alloy it also counts how the atoms share the space.", "Our own script averages the atoms' charges, and gives any maximum of the density on a bond between two like atoms of a non-metal or metalloid to those atoms.", "The values leave out spin–orbit coupling.", "The remaining notes are on the crystal's structure and ground state.", "r²SCAN puts Cu's and Ag's filled d levels too high, so such a compound's gap is typically 1 to 2 eV too narrow, and can close."], "values": {"mean_charges_e": {"Ag": 0.58, "I": -0.24, "F": -0.75}, "charges_of_unlike_sites_e": {"Ag1": 0.58, "Ag2": 0.66, "Ag3": 0.5}, "mean_basin_volumes_Å3": {"Ag": 20.8, "I": 38.4, "F": 13.9}}, "structure": {"cell": {"a": 16.499, "b": 4.554, "c": 7.215, "beta": 108.25}, "sites": [["Ag", "4i", 0.0472, 0, 0.3684], ["Ag", "4i", 0.2859, 0, 0.6643], ["Ag", "4i", 0.4062, 0, 0.039], ["I", "4i", 0.1369, 0, 0.791], ["F", "4i", 0.1841, 0, 0.3352], ["F", "4i", 0.4448, 0, 0.7581]], "relaxed_in": "r²SCAN", "starting_structure": "a calculated one from the Alexandria database"}, "ground_state": {"method": "r²SCAN", "program": "our DFT code", "energy_above_hull_meV_per_atom": 32, "magnetic_order": "none"}, "run_times": {"this_property": ["Our DFT code, r²SCAN single point with Bader charges (12 atoms, 160 k-points): 38 s on 4 vCPUs (Intel Xeon)."]}}